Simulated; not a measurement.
{"material": "AlN with Mg on 12.5% of the cation sites and Hf on 12.5% of the cation sites, with the dopants filling whole columns along c, stress-free", "series": ["AlN with 6 Mg on cation sites and 6 Hf on cation sites, in a cell of 48 formula units, stress-free: the dopants' arrangement changes", "AlN with n Mg on cation sites and n Hf on cation sites, in a cell of 48 formula units, with the dopants filling whole columns along c, stress-free: the number n changes"], "method": "Plane-wave PAW DFT in our DFT code, with static nuclei, in a neutral periodic cell of 48 formula units, Al36Mg6Hf6N48. Structures were searched with the learned potential PET-MAD, which also proposed the steps, and relaxed on r²SCAN+rVV10's forces at the k-point (¼, ¼, ¼). Values in r²SCAN, PBEsol and LDA are each relaxed again in that functional, on its own lattice, and HSE06's are single points on the r²SCAN+rVV10 structures. Energies, gaps and charges are taken on four k-points that include Γ, after a search for lower electronic states, which also tries spin in the main method, and in the others if the gap is narrow. A gap is between the last filled and the first empty level there, a defect's included. The smooth cutoff is centred at 570 eV, or 510 eV in HSE06. The cell's size and c/a are free, and it keeps its hexagonal shape. Coordinations are Hoppe's effective ones, with their weighted bond lengths. The dopants' and vacancies' sites aren't searched again in the reversed state, so it can differ in energy. Uniform reversal is a climbing elastic band on which the columns of atoms along c are held in step. The atoms are otherwise free. A barrier is its top over the starting state. That top wasn't tested for a second unstable direction, so a lower way may lie beside it. The polarisation is half the charge that a reversal moves along c, by Berry phases. Those phases, and the images' and the reversed state's energies, are at (¼, ¼, ¼). The steepest slope is the field along c at which the band's own path would run downhill throughout. Nothing is relaxed in a field, so it only estimates the intrinsic coercive field. Real films switch by nuclei and moving walls, at lower fields. The free path holds no atoms, and its barrier depends on the cell's size. It was searched with PET-MAD, on which its way between the saddles rests. The other methods have only the saddle that is highest in the main one.", "known_errors": ["The checks against measurements give mean differences, for r²SCAN+rVV10 unless another method is named. Our marks were set beforehand. A value's is in brackets, and changes between compositions or stresses have to be within 50% of their size, with 80% going the right way.", "The polarisation, against the remanent one of AlScN, AlBN, AlYN, AlGdN, GaScN and ZnMgO films: 7% off on 15 values (mark 10%); the changes are 37% off; 6 of 6 go the right way. This met our marks.", "The steepest slope of a uniform reversal's energy against its polarisation, in stress-free cells, against alloy films' coercive fields: 4.0 times as large on 9 values (mark 50%). This missed our marks. In clamped AlScN it's 6 times. Films switch by nuclei and moving walls.", "That slope's relative changes, against those of coercive fields: the changes are 39% off; 12 of 14 go the right way. This met our marks.", "Barriers have no measured values. Other dopants weren't checked, nor the effects of vacancies.", "VASP's r²SCAN+rVV10 differs by 1% on 6 barriers (of 228 meV per formula unit on average).", "In undoped crystals, on 24 barriers (of 409 meV per formula unit on average), the differences from the RPA are 3% for r²SCAN+rVV10, 4% for r²SCAN, 8% for PBEsol, 4% for LDA and 2% for HSE06.", "The free path is searched twice, the second time harder, and the lower sound one is kept. ", "Our DFT code warns that the Berry phases' mesh is coarse, but 2×2×4 k-points changed 7 polarisations by 0.2% at most.", "Another quasi-random arrangement of the dopants changed 12 uniform barriers by 4% on average, and 19 meV per formula unit at most."], "starting_state": {"r²SCAN+rVV10": {"a_A": 3.206, "c_A": 4.992, "c_over_a": 1.557, "mean_u": 0.3914, "least_and_most_buckling_of_a_column_A": [0.29, 0.63], "volume_per_cation_site_A3": 22.21, "by_element": {"Al": {"coordination": 4.0, "bond_A": 1.897, "bader_charge_e": 2.5}, "Hf": {"coordination": 4.1, "bond_A": 2.059, "bader_charge_e": 2.35}, "Mg": {"coordination": 3.9, "bond_A": 2.062, "bader_charge_e": 1.7}, "N": {"coordination": 3.9, "bond_A": 1.926, "bader_charge_e": -2.38}}}, "gap_eV": {"r²SCAN+rVV10": 3.95, "HSE06": 4.73}}, "uniform_reversal": {"by the layered hexagonal structure": {"motion": "Each buckled layer flattens, and buckles the other way.", "barrier_meV_per_formula_unit": {"r²SCAN+rVV10": 144.1, "r²SCAN": 153.7, "PBEsol": 113.4, "LDA": 109.8, "HSE06": 143.9}, "polarisation_uC_per_cm2": {"r²SCAN+rVV10": 115.5, "r²SCAN": 115.6, "PBEsol": 114.1, "LDA": 115.6}, "steepest_slope_as_a_field_there_and_back_MV_per_cm": {"r²SCAN+rVV10": [21.2, 20.5], "r²SCAN": [22.4, 21.6], "PBEsol": [17.7, 17.0], "LDA": [17.7, 17.0]}, "reversed_state's_energy_meV_per_formula_unit": {"r²SCAN+rVV10": 4.4, "r²SCAN": 4.5, "PBEsol": 4.4, "LDA": 4.5}, "r²SCAN+rVV10": {"anions'_mean_travel_against_the_cations_A": 1.083, "effective_charge_of_an_anion_over_that_travel_e": -2.96, "images": {"charge_switched_uC_per_cm2": [0.0, 7.3, 16.7, 31.0, 51.5, 79.9, 117.8, 153.4, 180.4, 200.1, 213.9, 223.6, 231.1], "energy_meV_per_formula_unit": [0.0, 10.9, 37.9, 77.3, 115.9, 139.3, 144.0, 138.7, 115.7, 78.9, 41.6, 15.1, 4.4], "largest_force_left_eV_per_A": 0.05}}, "top": {"r²SCAN+rVV10": {"a_A": 3.365, "c_A": 4.293, "c_over_a": 1.276, "mean_u": 0.5021, "least_and_most_buckling_of_a_column_A": [-0.04, 0.02], "volume_per_cation_site_A3": 21.05, "by_element": {"Al": {"coordination": 4.4, "bond_A": 1.952, "bader_charge_e": 2.52}, "Hf": {"coordination": 4.8, "bond_A": 2.075, "bader_charge_e": 2.35}, "Mg": {"coordination": 4.9, "bond_A": 2.089, "bader_charge_e": 1.71}, "N": {"coordination": 4.4, "bond_A": 1.981, "bader_charge_e": -2.4}}}, "gap_eV": {"r²SCAN+rVV10": 2.64, "HSE06": 3.4}}}}, "lowest_free_path_found": {"search": "PET-MAD relaxed 10 paths, towards 1 reversed state. The one that was kept, by its r²SCAN+rVV10 top, began as the route by the layered hexagonal structure, taken by single columns. It has 18 high summits in PET-MAD, of which r²SCAN+rVV10 refined 2.", "barrier_meV_per_formula_unit": {"r²SCAN+rVV10": 74.3, "r²SCAN": 72.1, "PBEsol": 71.3, "LDA": 73.5, "HSE06": 71.0}, "r²SCAN+rVV10": {"barrier_eV_per_cell": 3.57, "barrier_over_the_lowest_uniform_one": 0.52, "columns_at_the_top": {"under a fifth of the way": 15, "on their way": 2, "over four fifths of the way": 7}}, "top": {"r²SCAN+rVV10": {"a_A": 3.223, "c_A": 4.994, "c_over_a": 1.55, "mean_u": 0.4673, "least_and_most_buckling_of_a_column_A": [-0.62, 0.62], "volume_per_cation_site_A3": 22.46, "by_element": {"Al": {"coordination": 3.9, "bond_A": 1.893, "bader_charge_e": 2.5}, "Hf": {"coordination": 4.2, "bond_A": 2.068, "bader_charge_e": 2.36}, "Mg": {"coordination": 3.7, "bond_A": 2.05, "bader_charge_e": 1.7}, "N": {"coordination": 3.8, "bond_A": 1.921, "bader_charge_e": -2.38}}}, "gap_eV": {"r²SCAN+rVV10": 3.62, "HSE06": 4.37}}}, "changes": {"from": "AlN with Mg on 12.5% of the cation sites and Hf on 12.5% of the cation sites, stress-free", "the barrier to uniform reversal by the layered hexagonal structure, in meV per formula unit": {"r²SCAN+rVV10": 27.7, "r²SCAN": 28.3, "PBEsol": 23.6, "LDA": 24.0, "HSE06": 28.8, "methods_agree_on_the_sign": "yes"}, "the barrier on the lowest free path found, in meV per formula unit": {"r²SCAN+rVV10": 8.1, "r²SCAN": 8.7, "PBEsol": 8.2, "LDA": 7.7, "HSE06": 8.4, "methods_agree_on_the_sign": "yes"}, "the polarisation that reverses by the layered hexagonal structure, in μC/cm²": {"r²SCAN+rVV10": -3.2, "r²SCAN": -3.4, "PBEsol": -3.3, "LDA": -3.1, "methods_agree_on_the_sign": "yes"}}, "r²SCAN+rVV10_structure_at_the_top_by_the_layered_hexagonal_structure": {"cell_A": [[10.096, 0.0, 0.0], [0.0, 11.658, 0.0], [0.0, 0.0, 8.587]], "fractional_positions": {"Al": "0.9963 0.0007 0.9728; 0.1608 0.2499 0.9722; 0.0008 0.1631 0.2224; 0.1600 0.4122 0.2363; 0.9949 0.0013 0.4722; 0.1600 0.2492 0.4721; 0.9998 0.1630 0.7224; 0.1610 0.4138 0.7061; 0.9993 0.5023 0.9871; 0.1584 0.7553 0.9574; 0.0017 0.6711 0.2220; 0.1592 0.9205 0.2369; 0.9986 0.5033 0.4577; 0.1592 0.7544 0.4871; 0.0012 0.6694 0.7226; 0.1596 0.9205 0.7084; 0.5041 0.2417 0.9570; 0.3296 0.1668 0.2383; 0.5058 0.2416 0.4873; 0.3287 0.1685 0.7071; 0.5029 0.7577 0.9742; 0.5031 0.9245 0.2365; 0.5022 0.7569 0.4712; 0.5023 0.9242 0.7084; 0.6721 0.9977 0.9720; 0.8337 0.2437 0.9865; 0.6687 0.1570 0.2218; 0.6735 0.9980 0.4727; 0.8333 0.2441 0.4582; 0.6705 0.1574 0.7228; 0.6718 0.4997 0.9871; 0.8383 0.7536 0.9868; 0.8369 0.9196 0.2220; 0.6721 0.4994 0.4583; 0.8384 0.7538 0.4579; 0.8376 0.9188 0.7230", "Hf": "0.3306 0.0025 0.9726; 0.5013 0.4036 0.2301; 0.3282 0.4963 0.9568; 0.3271 0.6741 0.2301; 0.8396 0.4111 0.7230; 0.6709 0.6731 0.7230", "Mg": "0.3304 0.0004 0.4727; 0.5030 0.4080 0.7167; 0.3315 0.4975 0.4806; 0.3302 0.6737 0.7178; 0.8395 0.4121 0.2219; 0.6692 0.6732 0.2219", "N": "0.9987 0.0022 0.2231; 0.1638 0.2477 0.2238; 0.9984 0.1644 0.4727; 0.1503 0.4103 0.4700; 0.9985 0.0023 0.7242; 0.1612 0.2489 0.7227; 0.9999 0.1644 0.9742; 0.1526 0.4107 0.9753; 0.0104 0.5092 0.2228; 0.1549 0.7606 0.2219; 0.9988 0.6668 0.4734; 0.1515 0.9151 0.4736; 0.0086 0.5073 0.7245; 0.1539 0.7597 0.7242; 0.9993 0.6666 0.9733; 0.1546 0.9160 0.9743; 0.3291 0.0014 0.2261; 0.5020 0.2285 0.2226; 0.3307 0.1797 0.4745; 0.5168 0.4060 0.4721; 0.3291 0.0016 0.7211; 0.5025 0.2304 0.7235; 0.3300 0.1783 0.9730; 0.5096 0.4077 0.9721; 0.3241 0.4934 0.2245; 0.4976 0.7654 0.2210; 0.3318 0.6821 0.4725; 0.5122 0.9180 0.4730; 0.3223 0.4923 0.7221; 0.5014 0.7654 0.7263; 0.3309 0.6769 0.9714; 0.5090 0.9195 0.9744; 0.6711 0.9965 0.2229; 0.8331 0.2354 0.2226; 0.6706 0.1613 0.4739; 0.8360 0.4139 0.4712; 0.6713 0.9962 0.7242; 0.8337 0.2356 0.7244; 0.6693 0.1618 0.9729; 0.8366 0.4130 0.9760; 0.6667 0.4997 0.2205; 0.8460 0.7586 0.2230; 0.6689 0.6683 0.4717; 0.8350 0.9170 0.4736; 0.6707 0.5000 0.7270; 0.8459 0.7579 0.7244; 0.6688 0.6692 0.9755; 0.8351 0.9173 0.9736"}}, "run_times": ["one route's r²SCAN+rVV10 relaxations and elastic bands in our DFT code, with starts and steps from PET-MAD (96 atoms): 849 s on 4 vCPUs (AMD EPYC).", "a search for paths with PET-MAD, and its r²SCAN+rVV10 saddles in our DFT code (96 atoms): 2,381 s on 8 vCPUs (AMD EPYC).", "a search for paths with PET-MAD, and its r²SCAN+rVV10 saddles in our DFT code (96 atoms): 4,208 s on 16 vCPUs (AMD EPYC).", "r²SCAN+rVV10 single points in our DFT code, with a search for lower electronic states and Bader charges (96 atoms): 269 s on 16 vCPUs (AMD EPYC).", "the phases, bands and saddle relaxed again in r²SCAN, in our DFT code, with steps from PET-MAD (96 atoms): 385 s on 8 vCPUs (AMD EPYC 9755).", "r²SCAN single points in our DFT code, with a search for lower electronic states (96 atoms): 295 s on 8 vCPUs (AMD EPYC 9755).", "the phases, bands and saddle relaxed again in PBEsol, in our DFT code, with steps from PET-MAD (96 atoms): 320 s on 8 vCPUs (AMD EPYC 9755).", "PBEsol single points in our DFT code, with a search for lower electronic states (96 atoms): 84 s on 8 vCPUs (AMD EPYC 9755).", "the phases, bands and saddle relaxed again in LDA, in our DFT code, with steps from PET-MAD (96 atoms): 365 s on 8 vCPUs (AMD EPYC 9755).", "LDA single points in our DFT code, with a search for lower electronic states (96 atoms): 59 s on 8 vCPUs (AMD EPYC 9755).", "HSE06 single points in our DFT code, with a search for lower electronic states (96 atoms): 40 s on one H100.", "r²SCAN+rVV10 single points in our DFT code, with a search for lower electronic states and Berry phases (96 atoms): 304 s on 8 vCPUs (AMD EPYC).", "r²SCAN single points in our DFT code, with a search for lower electronic states and Berry phases (96 atoms): 425 s on 8 vCPUs (AMD EPYC 9755).", "PBEsol single points in our DFT code, with a search for lower electronic states and Berry phases (96 atoms): 96 s on 8 vCPUs (AMD EPYC 9755).", "LDA single points in our DFT code, with a search for lower electronic states and Berry phases (96 atoms): 86 s on 8 vCPUs (AMD EPYC 9755)."]}